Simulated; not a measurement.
{"series": "CH2C(C)CH* → CH2C(C)C* + H*, on the clean faces of conductors", "what_changes": "the face", "about": "These values are gathered from the members' own records, and the series may have further members that aren't given here. A pair of members is compared in the methods that have both. The methods disagree on it if two put it in opposite orders, each by more than any stated margin, and it's otherwise too close to tell if one is within that margin. Signs are counted likewise. A percentage is null where the mean size is within the margin. Agreement between methods doesn't show that they're right.", "quantities": [{"quantity": "the reaction's energy, in eV", "methods_and_checks": ["Plane-wave PAW DFT. rev-vdW-DF2 made the structures and vibrations, from starts that learned potentials proposed, and r²SCAN+rVV10, optB88-vdW and RPBE are single points on those structures. optB88-vdW is close kin to rev-vdW-DF2, so their agreement shows little, and RPBE has no dispersion, so it binds large fragments too weakly. A star marks what is adsorbed. Each fragment is alone in its cell on a clean face, where a film that grows is crowded and rough. Energies are electronic, with no zero-point energy unless they say so. Against 9 binding energies of H, O and small molecules on Ru, Rh and Ir, derived from measurements, the mean absolute error was 0.33 eV (29% of the mean size) in rev-vdW-DF2, 0.49 (43%) in r²SCAN+rVV10, 0.33 (29%) in optB88-vdW and 0.29 (25%) in RPBE. In rev-vdW-DF2, all of them were too strong. RPBE's error is mostly that of NH₃ and two alkanes, which it binds too weakly or not at all. In rev-vdW-DF2, 7 differences between them of over 0.2 eV (0.61 on average) were 25% off, and 100% had the right sign. So rev-vdW-DF2 missed our pass mark (0.2 eV and 25%, with differences under 50% off and 85% right in sign). Trends between faces are barely tested. No measured case had a halogen, a precursor or a large ligand, or was on Mo or a compound."], "members": [{"member": "Ru(0001)", "rev-vdW-DF2": 0.2, "r²SCAN+rVV10": 0.14, "optB88-vdW": 0.31, "RPBE": 0.33}, {"member": "Ru(10-15)", "rev-vdW-DF2": -0.11, "r²SCAN+rVV10": -0.21, "optB88-vdW": -0.01, "RPBE": 0.01}], "agreement": {"margin": 0.05, "all methods but RPBE": {"on_each_member's_sign": {"agree": 1, "disagree": 0, "too_close_to_tell": 1}, "on_each_pair's_order": {"agree": 1, "disagree": 0}}, "all methods": {"on_each_member's_sign": {"agree": 1, "disagree": 0, "too_close_to_tell": 1}, "on_each_pair's_order": {"agree": 1, "disagree": 0}}, "r²SCAN+rVV10 against rev-vdW-DF2": {"on_each_member's_sign": {"agree": 2, "disagree": 0}, "on_each_pair's_order": {"agree": 1, "disagree": 0}, "mean_difference": -0.08, "mean_absolute_difference_as_percent_of_the_mean_size": 51.6, "mean_absolute_difference_in_changes_between_members_as_percent_of_their_mean_size": 12.9}, "optB88-vdW against rev-vdW-DF2": {"on_each_member's_sign": {"agree": 1, "disagree": 0, "too_close_to_tell": 1}, "on_each_pair's_order": {"agree": 1, "disagree": 0}, "mean_difference": 0.105, "mean_absolute_difference_as_percent_of_the_mean_size": 67.7, "mean_absolute_difference_in_changes_between_members_as_percent_of_their_mean_size": 3.2}, "RPBE against rev-vdW-DF2": {"on_each_member's_sign": {"agree": 1, "disagree": 0, "too_close_to_tell": 1}, "on_each_pair's_order": {"agree": 1, "disagree": 0}, "mean_difference": 0.125, "mean_absolute_difference_as_percent_of_the_mean_size": 80.6, "mean_absolute_difference_in_changes_between_members_as_percent_of_their_mean_size": 3.2}}}, {"quantity": "the barrier, as the rise from the reactants to the highest of them, the top and the products, in eV", "methods_and_checks": ["Plane-wave PAW DFT. rev-vdW-DF2 made the structures and vibrations, from starts that learned potentials proposed, and r²SCAN+rVV10, optB88-vdW and RPBE are single points on those structures. optB88-vdW is close kin to rev-vdW-DF2, so their agreement shows little, and RPBE has no dispersion, so it binds large fragments too weakly. A star marks what is adsorbed. Each fragment is alone in its cell on a clean face, where a film that grows is crowded and rough. Energies are electronic, with no zero-point energy unless they say so. Against 15 barriers of small molecules on Ru, Rh, Ir and NiAl, derived from measurements (three are those of functionals that match molecular beams, one of them RPBE), the mean absolute error was 0.41 eV (46% of the mean size) in rev-vdW-DF2, 0.50 (55%) in r²SCAN+rVV10, 0.35 (39%) in optB88-vdW and 0.16 (18%) in RPBE. On average rev-vdW-DF2 put the 7 from the gas 0.56 eV (77%) too low, the 5 splittings on the surface 0.29 eV (31%) too low and the 3 recombinations 0.28 eV (22%) too high. In rev-vdW-DF2, 29 differences between them of over 0.2 eV (0.87 on average) were 58% off, and 86% had the right sign. So rev-vdW-DF2 missed our pass mark (0.2 eV and 25%, with differences under 50% off and 85% right in sign). RPBE met it. Trends between faces are barely tested. No measured case had a halogen, a precursor or a large ligand, or was on Mo or a silicide."], "members": [{"member": "Ru(0001)", "rev-vdW-DF2": 0.74, "r²SCAN+rVV10": 0.72, "optB88-vdW": 0.85, "RPBE": 0.88}, {"member": "Ru(10-15)", "rev-vdW-DF2": 0.54, "r²SCAN+rVV10": 0.5, "optB88-vdW": 0.66, "RPBE": 0.69}], "agreement": {"margin": 0.05, "all methods but RPBE": {"on_each_member's_sign": {"agree": 2, "disagree": 0}, "on_each_pair's_order": {"agree": 1, "disagree": 0}}, "all methods": {"on_each_member's_sign": {"agree": 2, "disagree": 0}, "on_each_pair's_order": {"agree": 1, "disagree": 0}}, "r²SCAN+rVV10 against rev-vdW-DF2": {"on_each_member's_sign": {"agree": 2, "disagree": 0}, "on_each_pair's_order": {"agree": 1, "disagree": 0}, "mean_difference": -0.03, "mean_absolute_difference_as_percent_of_the_mean_size": 4.7, "mean_absolute_difference_in_changes_between_members_as_percent_of_their_mean_size": 10.0}, "optB88-vdW against rev-vdW-DF2": {"on_each_member's_sign": {"agree": 2, "disagree": 0}, "on_each_pair's_order": {"agree": 1, "disagree": 0}, "mean_difference": 0.115, "mean_absolute_difference_as_percent_of_the_mean_size": 18.0, "mean_absolute_difference_in_changes_between_members_as_percent_of_their_mean_size": 5.0}, "RPBE against rev-vdW-DF2": {"on_each_member's_sign": {"agree": 2, "disagree": 0}, "on_each_pair's_order": {"agree": 1, "disagree": 0}, "mean_difference": 0.145, "mean_absolute_difference_as_percent_of_the_mean_size": 22.7, "mean_absolute_difference_in_changes_between_members_as_percent_of_their_mean_size": 5.0}}}]}